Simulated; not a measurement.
{"formula": "K2YbMgBi2", "space_group": "P-4m2", "property": "spin–orbit splittings at the band edges", "method": {"name": "r²SCAN with spin–orbit coupling", "program": "dft", "known_error": "In our tests on 11 semiconductors with no atom heavier than tellurium, r²SCAN's split-off energies were typically 5% under the measured ones (in Carrier and Wei, arXiv:cond-mat/0403409), while its gaps are usually too narrow, and its spin splittings have had only one test against measurement (Sakano et al., arXiv:1205.3005)."}, "notes": ["The bands, and so the gap, were made self-consistent with spin–orbit coupling, with no atom moved.", "Coordinates of k are in the reciprocal axes of the conventional cell.", "The remaining notes are on the crystal's structure and ground state.", "r²SCAN binds trivalent Yb too weakly, by about 0.6 eV for each Yb atom beyond its usual error, and divalent YbCl₂ by 0.4, in our tests against measurement.", "r²SCAN puts ytterbium's filled 4f states too high, so the real gap may be much wider than r²SCAN's.", "The ground state's two gaps alone don't show whether spin–orbit coupling has inverted the bands.", "With spin–orbit coupling a gap in r²SCAN+rVV10 is usually too narrow, unless the bands are inverted, so it needn't be nearer the real one than the gap without."], "caution": "Some of these results are doubtful; see the notes after them.", "values": {"r²SCAN_gap_without_the_coupling_eV": 0.16, "r²SCAN_gap_with_the_coupling_eV": 0.05, "valence_top_at": "near k = (0.17, 0.17, 0)", "conduction_bottom_at": "Γ", "valence_spin_splitting_meV": 28, "conduction_spin_splitting_meV": 0, "conduction_spin_splitting_coefficient_α_eV_Å": "under 0.05"}, "structure": {"cell": {"a": 5.054, "c": 8.433}, "sites": [["K", "2g", 0, 0.5, 0.3568], ["Yb", "1a", 0, 0, 0], ["Mg", "1b", 0.5, 0.5, 0], ["Bi", "2g", 0, 0.5, 0.789]], "relaxed_in": "r²SCAN+rVV10", "starting_structure": "a calculated one from the Open Quantum Materials Database"}, "ground_state": {"method": "r²SCAN+rVV10", "program": "dft", "energy_above_hull_meV_per_atom": 0, "magnetic_order": "none"}, "notes_on_the_results": {"notes": ["In so narrow a gap the coupling may have inverted the bands, which this calculation doesn't check.", "Without the coupling, neither edge is a threefold level that lies clear of the other bands, so no split-off energy is given.", "Spins at the valence edge: the band's two branches lie 28 meV apart. The edge is a valley away from the k-points at which time reversal makes them meet, so it has no linear coefficient. Of such points the band comes nearest to the edge at Z, 22 meV lower, near which its branches part by 2αk, with α of 0.05 eV Å across [0 0 1] and next to nothing along it.", "Spins at the conduction edge: the band's two branches lie within 1 meV of each other. Near Γ they have no splitting that is linear in k, or one with a coefficient under 0.05 eV Å. The fit gives about 0.017, which is too small to be resolved here."]}, "run_times": {"this_property": ["r²SCAN single point, 2 runs (6 atoms): 7 s (75 k-points) and 10 s (192 k-points) on 4 vCPUs (AMD EPYC).", "r²SCAN single point with band energies, 2 runs (6 atoms, 100 k-points): 12 s (bands at 14 k-points) and 20 s (bands at 65 k-points) on 4 vCPUs.", "r²SCAN+SOC single point with band energies (6 atoms, 64 k-points, with a search for the band edges over many further k-points): 23 s on 16 vCPUs (AMD EPYC).", "Together these used 9.4 vCPU-minutes."]}}